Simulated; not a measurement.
{"formula": "FrV5Te8", "space_group": "C2/m", "property": "electric field gradients and quadrupole couplings", "method": {"name": "r²SCAN+rVV10", "program": "dft", "known_error": "In our tests on 74 crystals, none a known magnet or with a U, 83 quadrupole couplings lay typically 10% from the measured ones, but small ones can be far off, and in four salts with nearly degenerate d orbitals Fe's Mössbauer splittings were mostly 1.6 to 3 times too large."}, "notes": ["The gradients are for atoms at rest. Vzz is the tensor's principal value of largest size. A coupling is the size of eQVzz/h, for the isotope's tabulated quadrupole moment Q (Stone, IAEA, INDC(NDS)-0833, 2021). A site's number counts its element's sites in the structure's order.", "Spin–orbit coupling is left out, which can move the gradients at and beside Te. In our tests it moved some heavy elements' by next to nothing, and Bi's in Bi₂Se₃ by over half.", "At Fr, Te1, Te2, Te3 and Te4, a coarser mesh of k-points may change the gradient by up to a quarter, or by 0.04 × 10²¹ V/m² where it is small.", "We haven't compared a gradient at Fr with measurement, so the known error doesn't cover it.", "The gradients are those of the magnetic state, whose order, uneven filling of the orbitals or slight distortion can give a site a gradient or an asymmetry that the structure's symmetry forbids. Where it makes a site's atoms differ, the largest is given. An NQR line leaves out the hyperfine field of that order, which would split it.", "The remaining notes are on the crystal's structure and ground state.", "Nearly all the compounds of Fr from which the hull is built are copies of like elements' compounds, so a missing competing phase is likelier than usual.", "r²SCAN+rVV10 can give a metal moments that are too large, or that the real one lacks, and can choose the wrong order.", "r²SCAN's large moments on V made several metals' volumes over 5% too large in our tests."], "caution": "Some of these results are doubtful; see the notes after them.", "values": {"sites": {"Fr": {"Vzz_1e21_V_per_m2": 18.8, "asymmetry": 0.37}, "V1": {"Vzz_1e21_V_per_m2": 1.31, "asymmetry": 0.72, "Vzz_axis": "at 26° to its shortest bond (to Te)", "isotope": "51V", "quadrupole_coupling_size_MHz": 1.64, "highest_NQR_line_MHz": 0.333}, "V2": {"Vzz_1e21_V_per_m2": -2.39, "asymmetry": 0.85, "Vzz_axis": "at 83° to its shortest bond (to Te)", "isotope": "51V", "quadrupole_coupling_size_MHz": 3.01, "highest_NQR_line_MHz": 0.595}, "V3": {"Vzz_1e21_V_per_m2": -3.25, "asymmetry": 0.92, "Vzz_axis": "along a", "isotope": "51V", "quadrupole_coupling_size_MHz": 4.09, "highest_NQR_line_MHz": 0.796}, "Te1": {"Vzz_1e21_V_per_m2": -10.7, "asymmetry": 0.11}, "Te2": {"Vzz_1e21_V_per_m2": -5.48, "asymmetry": 0.47}, "Te3": {"Vzz_1e21_V_per_m2": -11.7, "asymmetry": 0.42}, "Te4": {"Vzz_1e21_V_per_m2": 15.4, "asymmetry": 0.88}}}, "structure": {"cell": {"a": 20.18, "b": 3.956, "c": 9.843, "beta": 103.7}, "sites": [["Fr", "2a", 0, 0, 0], ["V", "2d", 0, 0.5, 0.5], ["V", "4i", 0.1537, 0, 0.5016], ["V", "4i", 0.2048, 0, 0.8307], ["Te", "4i", 0.0697, 0, 0.6733], ["Te", "4i", 0.2588, 0, 0.3466], ["Te", "4i", 0.3319, 0, 0.0065], ["Te", "4i", 0.4092, 0, 0.6691]], "relaxed_in": "r²SCAN+rVV10", "starting_structure": "a guess, made by putting other elements into another crystal's structure, with its cell estimated from like compounds, by learned potentials and a fit to DFT's volumes"}, "ground_state": {"method": "r²SCAN+rVV10", "program": "dft", "energy_above_hull_meV_per_atom": 0, "magnetic_order": "ferromagnetic"}, "notes_on_the_results": {"notes": ["At V1, a coarser mesh of k-points changes the gradient by 9%.", "By Löwdin's projections, V1's d orbitals hold 3.83 electrons, and dxy + dx²−y² − (dxz + dyz)/2 − dz² is +0.07, with z along the axis of Vzz; V2's d orbitals hold 3.84 electrons, and dxy + dx²−y² − (dxz + dyz)/2 − dz² is −0.12, with z along the axis of Vzz; V3's d orbitals hold 3.79 electrons, and dxy + dx²−y² − (dxz + dyz)/2 − dz² is −0.21, with z along the axis of Vzz. These counts move charge from anions to cations, so they compare only between sites with like neighbours, and to about 0.03 electron. A positive imbalance makes Vzz more positive, but uneven p orbitals, which aren't counted, often outweigh it.", "Where the asymmetry is near 1, Vzz's sign and axis say little.", "The remaining notes are on the crystal's structure and ground state.", "Spin–orbit coupling takes the ground state's density of states at the Fermi level from 0.43 to 0.34 per eV per atom."]}, "run_times": {"this_property": ["r²SCAN+rVV10 single point with electric field gradients, 2 runs (14 atoms, spin-polarised): 2.5 min (240 k-points) and 7.5 min (576 k-points) on 16 vCPUs (Intel Xeon).", "r²SCAN+rVV10 single point (14 atoms, 480 k-points, spin-polarised): 2.2 min on 16 vCPUs (AMD EPYC).", "Together these used 3.2 vCPU-hours."]}}